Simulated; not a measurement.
{"formula": "CaSb4O4(SO4)2(OH)2·2H2O", "space_group": "C2/c", "property": "relaxed structure and formation energy", "method": {"name": "r²SCAN+rVV10", "program": "dft", "known_error": "On layered crystals in our tests, it missed measured formation enthalpies by 0.08 eV per atom and volumes by 1.9% on average. Its competing phases and elements may have used any of our builds. Put on one zero, their energies agreed within 0.13 meV per atom in nine of ten, but about one magnetic run in fifty ended in another state."}, "notes": ["The values with spin–orbit coupling rest on a further run, with no atom moved. All the others leave it out.", "The hull is built from a list of measured and predicted phases of these elements, in the same method. Most of those were relaxed by a learned potential and then loosely by DFT, which in a few left the potential's cell as it was.", "The formation energy leaves out zero-point energy, which matters with so much hydrogen.", "A label such as Sb1 counts that element's sites, in the structure's order.", "Our list of phases has no other structure of this formula, so none was compared.", "The gap in r²SCAN+rVV10 is typically 20 to 30% too narrow, by our tests."], "values": {"formation_energy_eV_per_atom": -1.561, "energy_above_hull_meV_per_atom": 0, "cohesive_energy_eV_per_atom": 4.29, "band_gap_eV": 4.14, "gap_is_direct": false, "least_direct_gap_eV": 4.15, "density_g_per_cm3": 4.14, "volume_Å3_per_atom": 11.8, "magnetic_order": "none", "formation_energy_with_spin_orbit_eV_per_atom": -1.555, "band_gap_with_spin_orbit_eV": 4.09, "least_direct_gap_with_spin_orbit_eV": 4.11, "dimensions_of_bonding": 2, "is_polar": false, "nearest_neighbours_Å": {"H–O": 0.98, "S–O": 1.47, "Sb–O": 1.97, "Ca–O": 2.39}, "neighbours": {"Ca": "8 O at 2.39 to 2.46 Å", "Sb1": "4 O (3 at 1.97 to 2.07 and 1 at 2.61 Å) [SbO₃ trigonal pyramid; 2 more O at 2.92 to 2.94 Å]", "Sb2": "6 O (4 at 2.03 to 2.25 and 2 at 2.83 to 2.86 Å) [2 more O at 3.23 Å]", "H1": "1 O at 0.98 Å, facing 1 O at 1.77 Å (O–H···O 169°)", "H2 and H3": "1 O at 0.98 to 1.00 Å, facing 1 O at 1.66 to 1.72 Å (O–H···O 170 to 171°)", "S": "4 O at 1.47 to 1.50 Å", "O1, O3 and O4": "1 S at 1.47 to 1.49 Å and 1 Ca at 2.43 to 2.46 Å", "O2": "2 H at 0.98 Å (107° apart) and 1 Ca at 2.39 Å", "O5": "1 S at 1.50 Å and 1 Sb at 2.61 Å (S–O–Sb 126°)", "O6": "1 H at 1.00 Å and 3 Sb (1 at 1.97, 1 at 2.83 and 1 at 2.86 Å)", "O7 and O8": "3 Sb at 2.03 to 2.25 Å"}, "shortest_distances_of_other_pairs_Å": {"Sb–Sb": 3.47}, "lowest_mixture_of_other_formulas": [{"formula": "SbO2", "space_group": "C2/c", "share_of_atoms": 0.363, "formation_energy_eV_per_atom": -1.571, "structure_is_from": "the Materials Project"}, {"formula": "(H3O)4(SO4)2·9H2O", "space_group": "Cm", "share_of_atoms": 0.329, "formation_energy_eV_per_atom": -1.133, "structure_is_from": "the Materials Project"}, {"formula": "CaSO4", "space_group": "Cmcm", "share_of_atoms": 0.207, "formation_energy_eV_per_atom": -2.445, "structure_is_from": "the Materials Project"}, {"formula": "Sb(SO4)(OH)·H2O", "space_group": "P2_1/c", "share_of_atoms": 0.077, "formation_energy_eV_per_atom": -1.318, "structure_is_from": "the Materials Project"}, {"formula": "Sb2S3", "space_group": "Pnma", "share_of_atoms": 0.025, "formation_energy_eV_per_atom": -0.319, "structure_is_from": "the Materials Project"}], "energy_above_that_mixture_meV_per_atom": -4}, "measured": ["Measured at an unlisted temperature: a = 24.665 Å, b = 5.601 Å, c = 10.185 Å and β = 95.98° (American Mineralogist 65, 940, 1980; COD 9000782). The relaxed volume is 2.2% smaller. In the measured cell, the relaxed fractional coordinates put every atom but H within 0.13 Å of its measured place, and every H within 0.49 Å. A measured place of H is often rough, above all where it was found with X-rays, which hardly see H and put it too near the atom that it is bonded to.", "Measured: density 3.8 g/cm³ (peretaite).", "Measured: density 4.06 g/cm³ (peretaite, from X-ray cell).", "Measured: volume 12.06 Å³/atom (diffraction)."], "structure": {"cell": {"a": 24.43, "b": 5.539, "c": 10.154, "beta": 95.03}, "sites": [["Ca", "4e", 0, 0.1894, 0.25], ["Sb", "8f", 0.1838, 0.05, 0.238], ["Sb", "8f", 0.2068, 0.5012, 0.4909], ["H", "8f", 0.0522, 0.4068, 0.6058], ["H", "8f", 0.0545, 0.3421, 0.7577], ["H", "8f", 0.1199, 0.422, 0.2188], ["S", "8f", 0.0788, 0.0194, 0.4779], ["O", "8f", 0.0468, 0.1364, 0.8813], ["O", "8f", 0.0557, 0.4764, 0.6951], ["O", "8f", 0.06, 0.2711, 0.4511], ["O", "8f", 0.0712, 0.0501, 0.1153], ["O", "8f", 0.1389, -0.0013, 0.9609], ["O", "8f", 0.1601, 0.3901, 0.2332], ["O", "8f", 0.2379, 0.1797, 0.3848], ["O", "8f", 0.2385, 0.1818, 0.1113]], "relaxed_in": "r²SCAN+rVV10", "before_relaxation": {"source": "a measured one from the Crystallography Open Database", "space_group": "C2/c", "cell": {"a": 24.665, "b": 5.601, "c": 10.185, "beta": 95.98}, "sites": [["Ca", "4e", 0, 0.1856, 0.25], ["Sb", "8f", 0.1846, 0.052, 0.2329], ["Sb", "8f", 0.2075, 0.495, 0.4848], ["H", "8f", 0.05, 0.34, 0.62], ["H", "8f", 0.05, 0.4, 0.79], ["H", "8f", 0.118, 0.42, 0.215], ["S", "8f", 0.0799, 0.0163, 0.4816], ["O", "8f", 0.0489, 0.1391, 0.8841], ["O", "8f", 0.0554, 0.4794, 0.6957], ["O", "8f", 0.0622, 0.2635, 0.4513], ["O", "8f", 0.0704, 0.0463, 0.1171], ["O", "8f", 0.14, 0.0049, 0.9724], ["O", "8f", 0.1606, 0.386, 0.2333], ["O", "8f", 0.2375, 0.1787, 0.3854], ["O", "8f", 0.2391, 0.1778, 0.1129]]}}, "notes_on_the_results": {"notes": ["DFT reaches this structure both by itself and after a learned potential has taken the relaxation's first steps. No distortion of lower symmetry was looked for, except any that an order of spins or orbitals brings, so the crystal may be unstable against one.", "Through its 8 O, Ca shares edges with 2 S, and corners with 2 S. Through its 4 O, Sb1 shares edges with 2 Sb, and corners with 2 Sb (Sb–O–Sb 129°) and 1 S. Through its 6 O, Sb2 shares edges with 4 Sb, and corners with 4 Sb (Sb–O–Sb 126 to 129°). Through its 4 O, S shares an edge with 1 Ca, and corners with 1 Ca and 1 Sb.", "The strongest bonds, judged by their lengths, form layers and chains, and the shortest contact between those is H–O at 1.66 Å. Between atoms other than H it is Sb–O at 2.61 Å.", "The formation energy is relative to fcc Ca, rhombohedral Sb, H₂ molecules, orthorhombic S₈ and O₂ molecules.", "The relaxed crystal is itself among the listed phases, one from the Materials Project, and the Materials Project or the COD lists a sample in its space group.", "No moments survive from a start with parallel spins.", "The band gap is indirect, from a point near k = (1, 0.2, 0) to Γ. The least direct gap lies at Γ. Here k is in the reciprocal axes of the conventional cell."]}, "run_times": {"relaxation_and_ground_state": ["The learned potential PET-MAD, first guess at the structure, which DFT may not use (58 atoms): 29 s on 4 vCPUs (AMD EPYC).", "r²SCAN+rVV10 single point, 3 runs (58 atoms): from 9 s (10 k-points) to 20 s (16 k-points, spin-polarised) on 16 vCPUs (AMD EPYC), summing to 46 s.", "r²SCAN+rVV10 relaxation, 4 runs (58 atoms): from 16 s (10 k-points, 7 steps) to 34 s (16 k-points, 13 steps) on 16 vCPUs (AMD EPYC), summing to 1.7 min.", "r²SCAN+rVV10 single point with band energies, 2 runs (58 atoms, 16 k-points): 21 s (bands at 23 k-points) and 26 s (bands at 29 k-points) on 16 vCPUs (AMD EPYC).", "r²SCAN+rVV10+SOC single point with band energies (58 atoms, 10 k-points, bands at 10 k-points): 35 s on 16 vCPUs (AMD EPYC).", "Together these used 63 vCPU-minutes."]}}